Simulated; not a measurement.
{"formula": "Ba2YTaS6", "space_group": "Fm-3m", "property": "large polarons", "method": {"name": "r²SCAN+rVV10, by Fröhlich's model and Feynman's solution of it, from the band masses, the Born charges and the vibrations at Γ, with the response to a field in r²SCAN", "program": "dft", "known_error": "In our tests on six simple semiconductors and halides, the electrons' coupling lay within 20% of the value that follows from measurements in five (listed by Devreese, arXiv:cond-mat/0004497) and was half of it in CuCl (whose measured phonon we took from memory), and holes, edges of d or f bands and compounds of Pb, Bi or Po weren't tested."}, "notes": ["Spin–orbit coupling is left out. Where an edge is made of the levels of Ta, other than s levels, it can change that carrier's mass severalfold, and the other values change with the mass.", "Masses are in electron masses, at the polar phonons' energy from each band edge, and α is the Fröhlich coupling. The model leaves out short-range forces, which can trap a carrier whatever its α."], "caution": "Some of these results are doubtful; see the notes after them.", "structure": {"cell": {"a": 10.07}, "sites": [["Ba", "8c", 0.25, 0.25, 0.25], ["Y", "4a", 0, 0, 0], ["Ta", "4b", 0.5, 0.5, 0.5], ["S", "24e", 0.2604, 0, 0]], "relaxed_in": "r²SCAN+rVV10", "starting_structure": "a calculated one from the Open Quantum Materials Database"}, "values": {"electron_frohlich_coupling": null, "electron_polaron_binding_meV": null, "electron_polaron_mass_m_e": null, "hole_frohlich_coupling": null, "hole_polaron_binding_meV": null, "hole_polaron_mass_m_e": null, "mean_longitudinal_polar_phonon_meV": null}, "ground_state": {"method": "r²SCAN+rVV10", "program": "dft", "energy_above_hull_meV_per_atom": 76, "magnetic_order": "none"}, "notes_on_the_results": {"notes": ["A vibration at Γ is imaginary, at 100i cm⁻¹, so the crystal would distort. That vibration's kinetic energy is 100% S.", "ε∞ is 8.14. What follows is for the undistorted crystal, and leaves out any vibration that stays imaginary with the long wave's own field. By the others, 1/ε∞ − 1/ε₀, as a mean over directions, is 0.117. The longitudinal polar modes that screen most lie between 23 and 53 meV. Of all this, only ε∞ counts as a value.", "Electrons, at Γ: the conductivity mass is 0.33, and α uses ⟨√m⟩² = 0.45, over 3 bands. Summed over the polar modes, α is 1.63, and with a mean phonon of 32 meV the length √(ħ/2mω) is 16.2 Å. The polaron is bound by 54.1 meV, and its mass is 0.47. With the band's anisotropy, the coupling is taken to add to the polaron's mass as α = 1.92 would in a round band. The bands' mixing, which is left out, would make the polaron heavier. By direction and band, the masses run from about 0.20 to 6.5 or more, so one mass stands for them only roughly. At 0.62 Å⁻¹ from this edge the band is still within 0.04 eV of it, where even the heaviest fitted mass would put it 0.23 eV away. So the band is flatter along that way than the model takes it to be, or has another valley there, and these carriers' values are rough. None of these numbers for the electrons counts as a value, since the crystal would distort.", "Holes, at Γ: the conductivity mass is 0.94, and α uses ⟨√m⟩² = 0.87, over 3 bands. Summed over the polar modes, α is 2.29, and with a mean phonon of 32 meV the length √(ħ/2mω) is 11.6 Å. The polaron is bound by 76.5 meV, and its mass is 1.5. The bands' mixing, which is left out, would make the polaron heavier. By direction and band, the masses run from about 0.43 to 5.4 or more, so one mass stands for them only roughly. None of these numbers for the holes counts as a value, since the crystal would distort.", "With so narrow a calculated gap, ε∞ and a light band's mass can be far off, and the polarons' values with them.", "The remaining notes are on the crystal's structure and ground state.", "At its size, the gap in r²SCAN+rVV10 is typically 20 to 40% too narrow, by our tests, and can be under half the real one."]}, "run_times": {"this_property": ["r²SCAN+rVV10 finite-difference Γ-point phonons with their ground state (10 atoms, 5×5×5 k-mesh): 48 s on 16 vCPUs (Intel Xeon).", "r²SCAN DFPT permittivity and Born charges with their ground state (10 atoms, 5×5×5 k-mesh, further k-points of its own for the field's response): 21 s on 16 vCPUs (Intel Xeon).", "r²SCAN+rVV10 single point with band energies (10 atoms, 5×5×5 k-mesh, bands at 49 k-points): 18 s on 4 vCPUs (Intel Xeon).", "Together these used 20 vCPU-minutes."]}}